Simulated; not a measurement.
{"title": "Selective deposition: binding and first reactions of Cu(dmap)₂ [bis(1-dimethylamino-2-propoxo)copper] on bare Cu(111)", "notation": "A star marks what is bound to the surface. dmap is 1-dimethylamino-2-propoxo.", "series": [{"series": "Selective deposition: Cu(dmap)₂ [bis(1-dimethylamino-2-propoxo)copper] on each surface", "what_changes": "the surface"}, {"series": "Selective deposition: each precursor on bare Cu(111)", "what_changes": "the precursor"}], "method": {"slab": "The slab was cut from the bulk crystal, with 4 atomic layers. The lowest 2 are held at the bulk's places. Its pattern was then repeated in a wider cell. For this record DFT relaxed all but the 54 held atoms of the slab's 108 (Cu₁₀₈), in a periodic cell of 13.08 by 13.08 Å at 120° (1.48 nm²) that is 30 Å high.", "dft": "Plane-wave PAW DFT, with a cutoff of 540 eV (around which the plane waves fade out), a 3×3 mesh of k-points shifted from Γ by 0.5 and 0.5 of a step, Gaussian smearing of 0.2 eV and a dipole correction. Each gas is one molecule in a box, at the same cutoff. Structures were converged on r²SCAN+rVV10's own forces, to 0.03 eV/Å unless a doubt says otherwise, by our optimiser, in which a learned potential only chooses the next point. Each energy is then a single point with a search for lower electronic states, magnetic ones included. The values in optB88-vdW, rev-vdW-DF2 and RPBE are such single points on r²SCAN+rVV10's structures, and not those methods' own minima or saddles. RPBE has no dispersion term, so can put a state that dispersion binds, as it does a large adsorbed molecule, far too high.", "search_for_poses": "Poses of the whole molecule were proposed by the learned potential PET-MAD-S 1.6.0 and another learned potential, from 240 starts and by brief heating. DFT relaxed 7 of the lowest. The bound state is the lowest that stayed whole, of those and of the reactions' own starts, and a lower one may exist.", "search_for_reactions": "The sorts of reaction were chosen by rule, from the molecule's groups and the face's sites. Each was searched with the potential PET-MAD (PET-MAD-S 1.6, learned from r²SCAN without spin), with D3(BJ) added, from many docked starts at a few sites of each kind and from the lowest poses, by climbing from half-made bonds and by driving them. DFT followed the likeliest paths of the likeliest sorts, going by their tops and by how firmly their products are held. A product is its own path's, and a lower one may lie at another site. A saddle has a negative curvature in DFT, and was followed down on both sides. No barrier was searched for between the gas, the bound state and a path's own start. A lower path, or another reaction altogether, may exist.", "warnings": "The optimiser's points go through the program's interface for dynamics, which can warn of a trajectory's energy whenever the search jumps to an unrelated structure. A real change of electronic state at a given structure shows against its single point, and is then listed as a doubt.", "states": "All of these are r²SCAN+rVV10's, unless a key names another method. An atom's number is its place in the cell, and a bonded neighbour is any atom within about 1.3 times the sum of the covalent radii, which at a saddle can be a mere contact. Energies count from the surface before the step, with any arriving gas far away. An imaginary wavenumber is from DFT's curvature along a direction that the optimiser's model gave, so its size is a lower limit. Atoms' moments are Hirshfeld's. Where a molecule has no bound empty level, its LUMO is a state of its box. A d band's centre is taken from 10 eV below the Fermi level to 5 eV above. The dipole is the whole cell's, and is positive where its positive end is on top. Lists of vibrations hold the other atoms still, and so can give a smaller imaginary one. Positions are those of the molecule and the atoms that hold it, with the vacuum along +z."}, "known_errors": ["This method's transition states missed our check against measurements: r²SCAN+rVV10 put 18 of 19, mostly of small molecules on silicon and metals, lower against the gas than experiments do, and was off by 0.38 eV on average (76% of their mean size, or 3.7 decades in a rate at 250 °C), and rev-vdW-DF2 by 0.30 eV (59%). A second check judged r²SCAN+rVV10's mean errors by pass marks that we fixed beforehand. Its measurements are mostly of small molecules, and its desorptions mostly of weakly bound ones, near 200 K. The 55 free-energy barriers to desorption from metals were 22% off, mostly too high, which passes, but is no better than guessing one value for all (rev-vdW-DF2 was 30% off, mostly too low, and misses). Without Au and Ag r²SCAN+rVV10's error is 32%, which would miss. The 31 on bare oxides and graphite were 18% off, which passes (rev-vdW-DF2 was 29% off, and misses). The 20 prefactors of desorption were 1.5 decades off, mostly too high, which only just passes, but is no better than guessing one value for all. The 16 free-energy barriers to a first reaction on metals were 26% off, mostly too low, which misses (rev-vdW-DF2 was 26% off, mostly too low, and misses). The 14 free-energy barriers to a layer's decomposition on metals were 51% off, mostly too high, which misses, and is no better than guessing one value for all (rev-vdW-DF2 was 50% off, and misses). The worst was four times too high, in a perfect layer that left its fragments no free site, and 3 more layers gave no value. The 10 chances that a precursor reacts at a collision were 4.2 decades off, too high in 8, which misses, and is no better than guessing one value for all (rev-vdW-DF2 was 4.0 decades off, too high in 8, and misses). About half of those references are our estimates from the dose that saturates a face, whereas the calculation is for its best site. The 12 chances that H₂ or CH₄ reacts at a collision with a metal were 1.6 decades off, too high in 12, which passes (rev-vdW-DF2 was 1.0 decades off, too high in 10, and passes). The 43 full layers' densities were 27% off, which misses. On metals the outcome was right for 42 of 43 molecules that react on heating, and 18 of 27 that leave whole, which misses. Another 5 of its slowest cases hadn't ended. No rate was checked for a precursor of Mo, Ru or Hf, on a native oxide, or for any precursor on a layer.", "In r²SCAN+rVV10, 39 bound states moved by 0.02 eV on average (1% of the binding), and by 0.2 eV at most. The tops of 34 fastest reactions moved by 0.11 eV (11% of the barrier): four were lower by 0.1 to 0.5 eV, and three were higher, the worst by 0.8 and 1.2 eV. Once a slower reaction's top fell by 0.5 eV, which made it the fastest. Both searches share their potentials and their rules for sites, so they can miss the same path.", "Outside the rates, energies are electronic ones, extrapolated to no smearing, with no zero-point, thermal or entropy terms and no spin–orbit coupling. They hold for this slab and coverage, and the slab's size wasn't varied for this case.", "The face is one ideal slab, without steps, defects or impurities other than any that its description names, and it carries one such molecule in each cell.", "These are calculated steps on ideal slabs, and no forecast of whether or where a film grows, even where the methods agree. A rule that we built on such steps called 22 of 50 published cases of selective deposition rightly (44%), where always saying “no selectivity” gets 25."], "doubts": ["Some of these results are doubtful; see the notes after them."], "binding": {"value": {"quantity": "adsorption energy, which is negative where it binds. With its sign turned it's the barrier to desorption, if none lies in the way of adsorption", "eV": {"r²SCAN+rVV10": -2.65, "optB88-vdW": -2.45, "rev-vdW-DF2": -2.21, "RPBE": 0.23}, "agreement": "The slab's 3 methods with dispersion agree on the sign, and span 0.44 eV, or 17% of r²SCAN+rVV10's value. RPBE, without dispersion, has the opposite sign to r²SCAN+rVV10."}, "relaxed_poses_above_the_lowest_in_r²SCAN+rVV10_eV": "0.00, 0.08, 0.12, 0.23, 0.23, 0.23, 0.23. These are the relaxations' own energies, before any search for a lower magnetic state.", "held_by": "2 bonds between its O and the face's Cu and 2 bonds between its Cu and the face's Cu", "shortest_distances_Å": {"its O to the face's Cu": 2.02, "its Cu to the face's Cu": 2.55}, "its_most_stretched_bond": "Cu–N, by 16%", "states": {"the surface alone": {"bonded_neighbours_Å": {"Cu100": "9 Cu at 2.50 to 2.52", "Cu105": "9 Cu at 2.50 to 2.52"}, "bader_charges_e": {"Cu100": -0.03, "Cu105": -0.03}, "work_function_eV": 4.94, "d_band_centres_from_the_fermi_level_eV": {"Cu100": -2.64, "Cu105": -2.65}, "dipole_e_Å": 0.01}, "the free molecule": {"bonded_neighbours_Å": {"Cu109": "O110 1.87, O129 1.87, N133 2.05, N114 2.05", "O110": "C111 1.39, Cu109 1.87", "O129": "C130 1.39, Cu109 1.87"}, "bader_charges_e": {"Cu109": 1.05, "O110": -1.16, "O129": -1.16}, "moments_muB": {"molecule": 1.0, "Cu109": 0.59}, "homo_lumo_gap_eV": {"r²SCAN+rVV10": 1.77}}, "the bound molecule": {"bonded_neighbours_Å": {"Cu100": "O110 2.02, 9 Cu at 2.53 to 2.64", "Cu105": "O129 2.02, 9 Cu at 2.54 to 2.62", "Cu109": "O110 1.89, O129 1.89, Cu104 2.55, Cu101 2.55", "O110": "C111 1.42, Cu109 1.89, Cu100 2.02", "O129": "C130 1.42, Cu109 1.89, Cu105 2.02"}, "bader_charges_e": {"Cu100": 0.22, "Cu105": 0.23, "Cu109": 0.78, "O110": -1.11, "O129": -1.12, "sum over the atoms from the gas": -0.39}, "work_function_eV": 3.51, "dipole_e_Å": 1.18}}, "vibrations": {"method": "r²SCAN+rVV10, harmonic, with imaginary wavenumbers written as negative", "moving_atoms": "C10H24CuN2O2", "zero_point_energy_less_the_reactants_eV": -0.06, "wavenumbers_per_cm": [3132, 3123, 3092, 3092, 3074, 3074, 3069, 3067, 3064, 3064, 3050, 3050, 3010, 3009, 2967, 2966, 2945, 2943, 2933, 2932, 2929, 2928, 2752, 2752, 1505, 1492, 1490, 1490, 1478, 1477, 1466, 1465, 1461, 1460, 1456, 1456, 1452, 1452, 1445, 1442, 1417, 1412, 1384, 1384, 1373, 1373, 1346, 1345, 1314, 1314, 1292, 1291, 1279, 1277, 1206, 1203, 1173, 1172, 1133, 1132, 1105, 1103, 1093, 1092, 1071, 1071, 1047, 1046, 1040, 1040, 933, 932, 920, 919, 860, 857, 844, 840, 612, 587, 535, 522, 499, 495, 442, 433, 422, 420, 392, 370, 324, 311, 281, 266, 263, 247, 246, 231, 225, 214, 197, 180, 177, 175, 162, 152, 131, 114, 113, 95, 94, 81, 76, 36, 34, 34, 29]}, "positions_Å": "Cu100 -1.47 7.55 12.32; Cu101 0.73 8.83 12.12; Cu104 0.71 6.27 12.12; Cu105 2.92 7.55 12.32; Cu109 0.72 7.55 14.33; O110 -1.15 7.77 14.30; C111 -1.66 8.91 14.98; C112 -3.10 8.66 15.39; C113 -0.81 9.23 16.21; N114 0.61 9.35 15.87; C115 0.90 10.62 15.20; C116 1.46 9.28 17.05; H117 -1.65 9.79 14.30; H118 -3.16 7.80 16.06; H119 -3.52 9.53 15.89; H120 -3.71 8.44 14.51; H121 -0.92 8.42 16.92; H122 -1.18 10.15 16.68; H123 0.72 11.48 15.88; H124 0.26 10.74 14.32; H125 1.94 10.64 14.87; H126 1.24 8.38 17.63; H127 2.51 9.25 16.74; H128 1.32 10.15 17.71; O129 2.59 7.32 14.30; C130 3.10 6.19 14.98; C131 4.54 6.44 15.39; C132 2.25 5.87 16.21; N133 0.83 5.75 15.88; C134 -0.01 5.82 17.07; C135 0.54 4.49 15.21; H136 3.09 5.31 14.31; H137 5.15 6.65 14.51; H138 4.96 5.57 15.90; H139 4.60 7.31 16.05; H140 2.63 4.94 16.68; H141 2.37 6.68 16.93; H142 -1.06 5.85 16.77; H143 0.14 4.94 17.72; H144 0.21 6.71 17.65; H145 -0.51 4.48 14.88; H146 1.17 4.38 14.32; H147 0.72 3.63 15.87"}, "reactions": [{"sort": "scission of its Cu–dmap bond", "equation": "Cu(dmap)₂ → Cu(dmap)* + dmap*", "reacting_bonds": {"where_the_path's_search_began": "with the molecule's Cu brought to a Cu atom bonded to nine Cu, and its O to a Cu atom bonded to nine Cu", "bonds_to_break": ["Cu109–O129", "Cu109–N133"], "pairs_that_the_search_drew_together": ["Cu109–Cu101", "O129–Cu105"]}, "outcome": "Two saddles were found on the path. The product has a lower form, which a learned potential found and DFT relaxed, and the way to it wasn't calculated. The reaction energy is that form's.", "doubts": ["Some of these results are doubtful; see the notes after them."], "values": [{"quantity": "barrier, from the bound molecule to the highest saddle", "eV": {"r²SCAN+rVV10": 0.47, "optB88-vdW": 0.54, "rev-vdW-DF2": 0.53, "RPBE": 0.64}, "agreement": "The slab's 3 methods with dispersion span 0.07 eV, or 15% of r²SCAN+rVV10's value."}, {"quantity": "energy of the highest saddle, from the reactants apart", "eV": {"r²SCAN+rVV10": -2.18, "optB88-vdW": -1.91, "rev-vdW-DF2": -1.68, "RPBE": 0.87}, "agreement": "The slab's 3 methods with dispersion agree on the sign, and span 0.50 eV, or 23% of r²SCAN+rVV10's value. RPBE, without dispersion, has the opposite sign to r²SCAN+rVV10."}, {"quantity": "reaction energy with all the products on the surface, from the reactants apart", "eV": {"r²SCAN+rVV10": -3.13, "optB88-vdW": -2.79, "rev-vdW-DF2": -2.56, "RPBE": 0.08}, "agreement": "The slab's 3 methods with dispersion agree on the sign, and span 0.57 eV, or 18% of r²SCAN+rVV10's value. RPBE, without dispersion, has the opposite sign to r²SCAN+rVV10."}], "notes": ["Where two minima follow each other on the path, the saddle between them wasn't located. They can differ in conformation or in bonding."], "states": [{"state": "the path's start", "is": "a minimum", "energy_eV": -2.65, "lengths_Å": {"Cu109–O129": 1.89, "Cu109–N133": 2.38, "Cu109–Cu101": 2.98, "O129–Cu105": 3.23}, "bonded_neighbours_Å": {"Cu101": "O110 2.02, 9 Cu at 2.54 to 2.62", "Cu105": "10 Cu at 2.48 to 2.56", "Cu109": "O129 1.89, O110 1.89, Cu105 2.55, Cu104 2.56", "O129": "C130 1.42, Cu109 1.89, Cu85 2.02", "N133": "C134 1.46, C135 1.46, C132 1.46"}, "bader_charges_e": {"Cu101": 0.23, "Cu105": -0.01, "Cu109": 0.78, "O129": -1.11, "N133": -1.05, "sum over the atoms from the gas": -0.38}, "work_function_eV": 3.51, "dipole_e_Å": 1.18, "other_bonds_since_the_reactants": "Cu85–O129, Cu101–O110, Cu104–Cu109 and Cu105–Cu109 formed"}, {"state": "saddle 1", "is": "a saddle", "energy_eV": -2.18, "lengths_Å": {"Cu109–O129": 2.45, "Cu109–N133": 2.14, "Cu109–Cu101": 2.79, "O129–Cu105": 2.34}, "imaginary_wavenumber_per_cm": 59, "bonded_neighbours_Å": {"Cu101": "O110 2.12, 10 Cu at 2.47 to 2.79", "Cu105": "10 Cu at 2.47 to 2.62", "Cu109": "O110 2.00, N133 2.14, Cu104 2.46, Cu105 2.57, Cu101 2.79", "O129": "C130 1.43, Cu85 2.08, Cu107 2.11", "N133": "C135 1.47, C134 1.47, C132 1.47, Cu109 2.14"}, "bader_charges_e": {"Cu101": 0.17, "Cu105": 0.08, "Cu109": 0.64, "O129": -1.14, "N133": -1.04, "sum over the atoms from the gas": -0.58}, "work_function_eV": 3.26, "dipole_e_Å": 1.39, "other_bonds_since_the_reactants": "Cu85–O129, Cu100–O110, Cu101–O110, Cu104–Cu109 and Cu107–O129 formed, and Cu109–N114 parted"}, {"state": "intermediate 1", "is": "a minimum", "energy_eV": -2.27, "lengths_Å": {"Cu109–O129": 3.13, "Cu109–N133": 1.99, "Cu109–Cu101": 2.81, "O129–Cu105": 2.08}, "other_bonds_since_the_reactants": "Cu85–O129, Cu100–O110, Cu104–Cu109 and Cu107–O129 formed, and Cu109–N114 parted"}, {"state": "intermediate 2", "is": "a minimum", "energy_eV": -2.36, "lengths_Å": {"Cu109–O129": 3.27, "Cu109–N133": 2.14, "Cu109–Cu101": 2.44, "O129–Cu105": 2.05}, "other_bonds_since_the_reactants": "Cu85–O129, Cu100–Cu109, Cu100–O110, Cu104–Cu109, Cu105–Cu109 and Cu107–O129 formed, and Cu109–N114 parted"}, {"state": "saddle 2", "is": "a saddle", "energy_eV": -2.28, "lengths_Å": {"Cu109–O129": 3.38, "Cu109–N133": 2.65, "Cu109–Cu101": 2.36, "O129–Cu105": 2.06}, "imaginary_wavenumber_per_cm": 53, "bonded_neighbours_Å": {"Cu101": "10 Cu at 2.36 to 2.61", "Cu105": "O129 2.06, 10 Cu at 2.45 to 2.73", "Cu109": "O110 1.99, N114 2.30, Cu101 2.36, Cu104 2.44, Cu105 2.66, Cu100 2.82", "O129": "C130 1.43, Cu107 2.00, Cu85 2.02, Cu105 2.06", "N133": "C135 1.46, C134 1.46, C132 1.46"}, "bader_charges_e": {"Cu101": -0.04, "Cu105": 0.19, "Cu109": 0.48, "O129": -1.16, "N133": -1.04, "sum over the atoms from the gas": -0.72}, "work_function_eV": 3.49, "dipole_e_Å": 1.2, "other_bonds_since_the_reactants": "Cu85–O129, Cu100–Cu109, Cu100–O110, Cu104–Cu109 and Cu107–O129 formed"}, {"state": "the path's end", "is": "a minimum", "energy_eV": -3.0, "lengths_Å": {"Cu109–O129": 4.12, "Cu109–N133": 4.25, "Cu109–Cu101": 2.49, "O129–Cu105": 1.98}, "bonded_neighbours_Å": {"Cu101": "10 Cu at 2.47 to 2.59", "Cu105": "O129 1.98, 9 Cu at 2.45 to 2.75", "Cu109": "O110 2.02, N114 2.06, Cu100 2.34, Cu104 2.37, Cu101 2.49", "O129": "C130 1.42, Cu107 1.97, Cu105 1.98, Cu85 2.09", "N133": "C132 1.46, C135 1.46, C134 1.46"}, "bader_charges_e": {"Cu101": -0.04, "Cu105": 0.21, "Cu109": 0.39, "O129": -1.16, "N133": -1.04, "sum over the atoms from the gas": -0.77}, "work_function_eV": 3.37, "dipole_e_Å": 1.3, "other_bonds_since_the_reactants": "Cu82–O110, Cu85–O129, Cu100–Cu109, Cu104–Cu109 and Cu107–O129 formed"}, {"state": "the settled product", "bonded_neighbours_Å": {"Cu101": "10 Cu at 2.47 to 2.58", "Cu105": "O129 2.00, 9 Cu at 2.45 to 2.70", "Cu109": "O110 2.02, N114 2.06, Cu100 2.34, Cu104 2.37, Cu101 2.48", "O129": "C130 1.42, Cu105 2.00, Cu107 2.00, Cu106 2.08", "N133": "C135 1.47, C132 1.47, C134 1.47, Cu85 2.26"}, "bader_charges_e": {"Cu101": -0.05, "Cu105": 0.2, "Cu109": 0.38, "O129": -1.17, "N133": -1.02}, "work_function_eV": 3.32, "dipole_e_Å": 1.34}], "vibrations_at_its_top": {"method": "r²SCAN+rVV10, harmonic, with imaginary wavenumbers written as negative", "moving_atoms": "C10H24CuN2O2", "zero_point_energy_less_the_reactants_eV": -0.06, "wavenumbers_per_cm": [3158, 3110, 3093, 3084, 3080, 3080, 3077, 3074, 3066, 3060, 3058, 3055, 3031, 3005, 2990, 2982, 2964, 2946, 2942, 2932, 2926, 2912, 2910, 2862, 1507, 1501, 1490, 1488, 1479, 1477, 1471, 1466, 1465, 1463, 1461, 1460, 1459, 1455, 1447, 1443, 1417, 1413, 1390, 1388, 1379, 1377, 1357, 1354, 1329, 1327, 1299, 1298, 1270, 1266, 1202, 1198, 1183, 1176, 1136, 1135, 1109, 1106, 1095, 1094, 1059, 1057, 1043, 1037, 1036, 1026, 940, 935, 921, 921, 858, 854, 837, 832, 581, 561, 504, 500, 476, 470, 458, 441, 403, 387, 356, 347, 329, 314, 282, 274, 262, 257, 235, 227, 216, 191, 188, 177, 172, 160, 154, 150, 136, 113, 104, 93, 83, 72, 47, 38, 34, 29, -68]}, "positions_Å": {"saddle 1": "Cu85 2.90 5.00 12.18; Cu100 -1.45 7.54 12.26; Cu101 0.73 8.81 12.21; Cu104 0.73 6.21 12.06; Cu105 2.88 7.61 12.17; Cu107 5.11 6.30 12.21; Cu109 1.48 7.05 14.25; O110 -0.21 8.09 13.98; C111 -0.66 9.04 14.95; C112 -2.07 8.71 15.40; C113 0.25 9.07 16.18; N114 1.68 8.98 15.89; C115 2.13 10.16 15.16; C116 2.44 8.93 17.14; H117 -0.66 10.04 14.48; H118 -2.12 7.69 15.78; H119 -2.41 9.40 16.17; H120 -2.76 8.79 14.55; H121 -0.01 8.23 16.83; H122 0.03 10.00 16.74; H123 1.98 11.08 15.75; H124 1.57 10.27 14.22; H125 3.19 10.07 14.90; H126 2.13 8.09 17.76; H127 3.50 8.83 16.92; H128 2.30 9.85 17.72; O129 3.69 6.10 13.76; C130 4.14 5.45 14.95; C131 5.46 6.04 15.42; C132 3.11 5.59 16.06; N133 1.72 5.41 15.61; C134 0.80 5.60 16.73; C135 1.52 4.05 15.12; H136 4.30 4.39 14.72; H137 6.25 5.85 14.69; H138 5.77 5.61 16.38; H139 5.36 7.13 15.54; H140 3.34 4.87 16.86; H141 3.18 6.59 16.49; H142 -0.23 5.57 16.37; H143 0.93 4.81 17.48; H144 0.98 6.56 17.21; H145 0.49 3.93 14.77; H146 2.19 3.84 14.28; H147 1.72 3.32 15.91", "the settled product": "Cu82 -1.46 5.04 12.33; Cu85 2.92 4.99 12.33; Cu100 -1.50 7.60 12.02; Cu101 0.68 8.82 12.21; Cu104 0.74 6.30 12.05; Cu105 2.83 7.59 12.16; Cu106 5.11 8.86 12.20; Cu107 5.16 6.24 12.15; Cu109 -0.22 7.31 13.96; O110 -1.07 5.50 14.23; C111 -2.04 5.62 15.25; C112 -2.40 4.25 15.80; C113 -1.43 6.51 16.34; N114 -1.00 7.82 15.80; C115 -2.15 8.72 15.61; C116 -0.03 8.46 16.70; H117 -2.95 6.10 14.86; H118 -1.51 3.75 16.18; H119 -3.15 4.33 16.60; H120 -2.82 3.64 15.00; H121 -0.55 6.00 16.73; H122 -2.14 6.66 17.17; H123 -2.63 8.92 16.58; H124 -2.87 8.27 14.93; H125 -1.81 9.65 15.17; H126 0.84 7.82 16.82; H127 0.29 9.41 16.27; H128 -0.48 8.65 17.69; O129 4.30 7.45 13.50; C130 4.09 7.33 14.89; C131 3.76 8.69 15.48; C132 2.96 6.35 15.18; N133 3.08 5.01 14.59; C134 1.94 4.21 15.07; C135 4.32 4.37 15.05; H136 5.03 6.96 15.34; H137 4.57 9.39 15.26; H138 3.63 8.63 16.56; H139 2.84 9.08 15.03; H140 2.87 6.25 16.28; H141 2.02 6.79 14.80; H142 2.01 3.20 14.65; H143 1.96 4.14 16.16; H144 1.00 4.66 14.75; H145 4.35 3.34 14.69; H146 5.20 4.89 14.66; H147 4.36 4.36 16.15"}, "notes_on_the_results": {"doubts": ["At the path's start Cu109–N133 parted already. No saddle was located for that, and one may lie higher."]}}, {"sort": "scission of one of its C–H bonds", "equation": "Cu(dmap)₂ → C₁₀H₂₃CuN₂O₂* + H*, by C–H scission", "reacting_bonds": {"where_the_path's_search_began": "at a C bonded to two C, one H and one O, over one Cu atom", "bonds_to_break": ["C111–H117"], "pairs_that_the_search_drew_together": ["H117–Cu82", "C111–Cu82"]}, "outcome": "One saddle was found on the path. The product has a lower form, which a learned potential found and DFT relaxed, and the way to it wasn't calculated. The reaction energy is that form's.", "values": [{"quantity": "barrier, from the bound molecule to the highest saddle", "eV": {"r²SCAN+rVV10": 1.06, "optB88-vdW": 1.0, "rev-vdW-DF2": 0.96, "RPBE": 0.74}, "agreement": "The slab's 3 methods with dispersion span 0.10 eV, or 9% of r²SCAN+rVV10's value."}, {"quantity": "energy of the highest saddle, from the reactants apart", "eV": {"r²SCAN+rVV10": -1.59, "optB88-vdW": -1.44, "rev-vdW-DF2": -1.25, "RPBE": 0.97}, "agreement": "The slab's 3 methods with dispersion agree on the sign, and span 0.34 eV, or 21% of r²SCAN+rVV10's value. RPBE, without dispersion, has the opposite sign to r²SCAN+rVV10."}, {"quantity": "reaction energy with all the products on the surface, from the reactants apart", "eV": {"r²SCAN+rVV10": -2.31, "optB88-vdW": -2.04, "rev-vdW-DF2": -1.85, "RPBE": 0.32}, "agreement": "The slab's 3 methods with dispersion agree on the sign, and span 0.46 eV, or 20% of r²SCAN+rVV10's value. RPBE, without dispersion, has the opposite sign to r²SCAN+rVV10."}], "states": [{"state": "the saddle", "is": "a saddle", "energy_eV": -1.59, "lengths_Å": {"C111–H117": 1.64, "H117–Cu82": 1.87, "C111–Cu82": 3.25}, "imaginary_wavenumber_per_cm": 789, "bonded_neighbours_Å": {"Cu82": "9 Cu at 2.49 to 2.54", "C111": "O110 1.29, C112 1.51, C113 1.53", "H117": "Cu104 1.75"}, "bader_charges_e": {"Cu82": 0.06, "C111": 0.79, "H117": -0.23, "sum over the atoms from the gas": -0.34}, "work_function_eV": 3.59, "dipole_e_Å": 1.12, "other_bonds_since_the_reactants": "Cu95–O129, Cu96–Cu109, Cu100–Cu109 and Cu104–H117 formed, and Cu109–N114 parted"}, {"state": "the settled product", "bonded_neighbours_Å": {"Cu82": "9 Cu at 2.47 to 2.55", "C111": "O110 1.23, C112 1.49, C113 1.51", "H117": "Cu104 1.72, Cu84 1.72, Cu85 1.73"}, "bader_charges_e": {"Cu82": -0.04, "C111": 0.98, "H117": -0.32}, "work_function_eV": 3.21, "dipole_e_Å": 1.42}]}], "rates": {"about": "Rates are by transition-state theory, from each named method's energies on r²SCAN+rVV10's structures, with a value for each temperature. The spread is the range of the methods' logarithms. rev-vdW-DF2 and optB88-vdW are close kin, so their agreement shows little. Gases are ideal, with their translation, rigid rotation, symmetry number and spin. Calculated vibrations are r²SCAN+rVV10's harmonic ones, of the whole molecule and of the surface's light atoms that it engages. A small imaginary one counts as real, and any under 50 cm⁻¹ is raised to that. Estimated vibrations come from a rule of ours, which turns a gas's rigid motions into soft vibrations and is fitted to calculated ones, so their prefactors are only typical ones. On 919 calculated states, most of them outside that fit, it misses the free energy's thermal part by 12% on average (about 13-fold in a rate at 280 °C), and by far more with bulky ligands, so it's shifted to match a like calculated state where there is one. Every site is taken to cover 0.2 nm², to match the calculated one, to ignore its neighbours and to trap each molecule that strikes it while it's empty. Desorption follows from that by detailed balance. “At once” marks a constant over kT/h, about 10¹³ s⁻¹, where this theory fails and no spread is given. A reaction's rate is how fast an unreacted site is converted for good, if that were its only reaction. A product can fall back until its by-product leaves, or until a further step uses it up, which is assumed to take a second. Only the time that a site spends unreacted is counted, so a rate can exceed that step's. An H atom that splits off an arriving molecule on a metal is assumed not to return. The rate includes the wait for a molecule, so it can't exceed the collisions, and methods that all reach that limit may still differ on the barrier. Tunnelling, other conformers and a weakly bound molecule's free gliding are left out, so the spread isn't the whole error. These are single steps on an ideal face, and not rates of growth.", "celsius": [150, 250, 350, 450], "gas_pressure_Pa": 10, "log10_collisions_with_a_site_per_second": [4.2, 4.1, 4.1, 4.1], "the_whole_molecule": {"vibrations": "calculated", "entropy_of_adsorption_J_per_mol_K_at_250_C_and_1_bar": -202, "desorption": {"log10_prefactor_per_second_at_250_C": 18.5, "arrhenius_activation_energy_eV_at_250_C": {"r²SCAN+rVV10": 2.62, "rev-vdW-DF2": 2.17, "optB88-vdW": 2.41}, "log10_rate_constant_per_second": {"r²SCAN+rVV10": [-12.7, -6.7, -2.7, 0.2], "rev-vdW-DF2": [-7.4, -2.4, 0.9, 3.3], "optB88-vdW": [-10.3, -4.7, -1.0, 1.6], "spread": [5.3, 4.3, 3.6, 3.1]}}, "log10_share_of_sites_taken_if_it_did_not_react": {"r²SCAN+rVV10": [0.0, 0.0, 0.0, 0.0], "rev-vdW-DF2": [0.0, 0.0, 0.0, -0.1], "optB88-vdW": [0.0, 0.0, 0.0, 0.0], "spread": [0.0, 0.0, 0.0, 0.1]}}, "reactions": [{"equation": "Cu(dmap)₂ → Cu(dmap)* + dmap*", "note": "By r²SCAN+rVV10 at 250 °C its product mostly falls back, so its rate rests on the assumed further step, and would be higher if that is quicker, as when its parts move apart on the metal or one of them desorbs.", "vibrations": "calculated", "over_its_transition_state_from_the_bound_molecule": {"log10_prefactor_per_second_at_250_C": 12.9, "arrhenius_activation_energy_eV_at_250_C": {"r²SCAN+rVV10": 0.49, "rev-vdW-DF2": 0.55, "optB88-vdW": 0.56}, "log10_rate_constant_per_second": {"r²SCAN+rVV10": [7.0, 8.1, 8.9, 9.4], "rev-vdW-DF2": [6.3, 7.6, 8.4, 9.0], "optB88-vdW": [6.2, 7.5, 8.3, 9.0], "spread": [0.8, 0.6, 0.6, 0.4]}}, "log10_reverse_rate_constant_per_second": {"r²SCAN+rVV10": [2.2, 4.4, 5.8, 6.9], "rev-vdW-DF2": [3.0, 5.0, 6.3, 7.3], "optB88-vdW": [3.1, 5.1, 6.4, 7.4], "spread": [0.9, 0.7, 0.6, 0.5]}, "log10_rate_of_first_reaching_its_product_per_site_per_second": {"r²SCAN+rVV10": [4.2, 4.1, 4.1, 4.1], "rev-vdW-DF2": [4.2, 4.1, 4.1, 4.1], "optB88-vdW": [4.2, 4.1, 4.1, 4.1], "spread": [0.0, 0.0, 0.0, 0.0]}, "log10_rate_per_site_per_second_if_it_were_the_only_reaction": {"r²SCAN+rVV10": [4.1, 3.6, 3.0, 2.5], "rev-vdW-DF2": [3.3, 2.6, 2.1, 1.6], "optB88-vdW": [3.1, 2.4, 1.9, 1.6], "spread": [1.0, 1.2, 1.1, 0.9]}}, {"equation": "Cu(dmap)₂ → C₁₀H₂₃CuN₂O₂* + H*, by C–H scission", "note": "By r²SCAN+rVV10 at 150 °C its H could return within a second, so its rate holds only if that H is carried off.", "vibrations": "calculated and estimated", "over_its_transition_state_from_the_bound_molecule": {"log10_prefactor_per_second_at_250_C": 12.9, "arrhenius_activation_energy_eV_at_250_C": {"r²SCAN+rVV10": 1.03, "rev-vdW-DF2": 0.92, "optB88-vdW": 0.97}, "log10_rate_constant_per_second": {"r²SCAN+rVV10": [0.6, 2.9, 4.5, 5.7], "rev-vdW-DF2": [1.9, 4.0, 5.4, 6.4], "optB88-vdW": [1.3, 3.5, 5.0, 6.1], "spread": [1.3, 1.1, 0.9, 0.7]}}, "log10_reverse_rate_constant_per_second": {"r²SCAN+rVV10": [5.1, 6.7, 7.8, 8.5], "rev-vdW-DF2": [6.6, 7.9, 8.8, 9.4], "optB88-vdW": [6.6, 7.9, 8.8, 9.4], "spread": [1.5, 1.2, 1.0, 0.9]}, "log10_chance_that_a_colliding_molecule_reacts_before_it_leaves": {"r²SCAN+rVV10": [0.0, 0.0, 0.0, 0.0], "rev-vdW-DF2": [0.0, 0.0, 0.0, 0.0], "optB88-vdW": [0.0, 0.0, 0.0, 0.0], "spread": [0.0, 0.0, 0.0, 0.0]}, "log10_rate_per_site_per_second_if_it_were_the_only_reaction": {"r²SCAN+rVV10": [0.6, 2.9, 4.0, 4.1], "rev-vdW-DF2": [1.9, 3.7, 4.1, 4.1], "optB88-vdW": [1.3, 3.4, 4.1, 4.1], "spread": [1.3, 0.8, 0.1, 0.0]}}]}, "notes_on_the_results": {"doubts": ["The lowest pose, at -2.88 eV in r²SCAN+rVV10, has one of the molecule's own bonds open. It isn't taken as the bound molecule, as a reaction's path opens such a bond on its way. That can be easy, and a molecule that settles in that pose is held more firmly, and may face higher barriers, than is given."]}, "run_times": ["placing of the adsorbate's starts, by geometry alone: 7 s on 4 vCPUs (AMD EPYC).", "relaxations with a learned potential, and not DFT, 2 runs (147 atoms): 2 to 57 s each on one shared H100.", "anneals by molecular dynamics, and relaxations with a learned potential, and not DFT, 4 runs (147 atoms): 35 to 68 s each on one shared H100.", "search for poses with the learned potential PET-MAD-S 1.6.0 and D3 (147 atoms): 2,476 s on 16 vCPUs (AMD EPYC).", "r²SCAN+rVV10 relaxation, with the learned potential PET-MAD choosing the steps, 4 runs (108 to 147 atoms): 88 to 645 s each on 32 vCPUs (AMD EPYC, Intel Xeon).", "r²SCAN+rVV10 single point, with a search for lower electronic states, 4 runs (108 to 147 atoms): 611 to 2,547 s each on 32 vCPUs (AMD EPYC, Intel Xeon).", "r²SCAN+rVV10 relaxation of a molecule in the DFT code, with the learned potential PET-MAD choosing the steps (39 atoms): 122 s on 16 vCPUs (AMD EPYC).", "r²SCAN+rVV10 single point of a molecule in the DFT code, with a search for lower electronic states (39 atoms): 110 s on 16 vCPUs (Intel Xeon).", "r²SCAN+rVV10 relaxation, with the learned potential PET-MAD choosing the steps, 7 runs (147 atoms): 733 to 2,085 s each on 60 vCPUs (AMD EPYC, Intel Xeon).", "r²SCAN+rVV10 single point, with a search for lower electronic states, 15 runs (147 atoms): 505 to 2,181 s each on 60 vCPUs (AMD EPYC, Intel Xeon).", "search for the step's paths with the learned potential PET-MAD and D3(BJ), 2 runs (147 atoms): 6,962 to 11,369 s each on 16 vCPUs (AMD EPYC).", "r²SCAN+rVV10 search for saddles and their ends in the DFT code, with the learned potential PET-MAD choosing the steps, 5 runs (147 atoms): 4,620 to 39,365 s each on 60 vCPUs (AMD EPYC, Intel Xeon).", "rev-vdW-DF2 single point, with a search for lower electronic states, 5 runs (108 to 147 atoms): 302 to 1,019 s each on 32 vCPUs (AMD EPYC, Intel Xeon).", "optB88-vdW single point, with a search for lower electronic states, 5 runs (108 to 147 atoms): 480 to 1,015 s each on 32 vCPUs (AMD EPYC, Intel Xeon).", "RPBE single point, with a search for lower electronic states, 5 runs (108 to 147 atoms): 303 to 1,557 s each on 32 vCPUs (AMD EPYC, Intel Xeon).", "rev-vdW-DF2 single point of a molecule in the DFT code, with a search for lower electronic states (39 atoms): 110 s on 16 vCPUs (Intel Xeon).", "optB88-vdW single point of a molecule in the DFT code, with a search for lower electronic states (39 atoms): 111 s on 16 vCPUs (Intel Xeon).", "RPBE single point of a molecule in the DFT code, with a search for lower electronic states (39 atoms): 45 s on 16 vCPUs (AMD EPYC).", "rev-vdW-DF2 single points on 4 structures in the DFT code, with a search for lower electronic states (147 atoms): 2,134 s on 32 vCPUs (AMD EPYC).", "optB88-vdW single points on 4 structures in the DFT code, with a search for lower electronic states (147 atoms): 2,226 s on 32 vCPUs (AMD EPYC).", "RPBE single points on 4 structures in the DFT code, with a search for lower electronic states (147 atoms): 2,453 s on 32 vCPUs (AMD EPYC).", "rev-vdW-DF2 single points on 3 structures in the DFT code, with a search for lower electronic states, 2 runs (147 atoms): 1,490 to 2,101 s each on 32 vCPUs (AMD EPYC, Intel Xeon).", "optB88-vdW single points on 3 structures in the DFT code, with a search for lower electronic states, 2 runs (147 atoms): 1,495 to 4,362 s each on 32 vCPUs (AMD EPYC, Intel Xeon).", "RPBE single points on 3 structures in the DFT code, with a search for lower electronic states, 2 runs (147 atoms): 1,557 to 1,621 s each on 32 vCPUs (AMD EPYC).", "r²SCAN+rVV10 force constants by finite differences in the DFT code, 9 runs (147 atoms): 4,441 to 7,159 s each on 32 vCPUs (AMD EPYC, Intel Xeon).", "r²SCAN+rVV10 force constants by finite differences in the DFT code (39 atoms): 3,561 s on 16 vCPUs (AMD EPYC)."]}